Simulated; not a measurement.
{"formula": "RbKS", "space_group": "Pnma", "property": "doping limits", "method": {"name": "r²SCAN+rVV10 supercells of the charged native defects, at one k-point, corrected for their size, and set against HSE06's band edges", "program": "VASP 6.6.1, with our DFT code for the band edges and the permittivity, and pydefect 0.10.1 for the correction", "known_error": "Where two crystals' limits differed by 0.75 eV or more, the one with the lower value had reached the higher measured carrier density in 26 of 26 p-type pairs, mostly against three oxides, and 36 of 47 n-type ones, and in wide gaps the limits can be too hopeful by 0.7 eV or more."}, "notes": ["The limits are from vacancies of Rb, K and S; interstitial Rb, K and S; the antisites S on Rb, S on K, Rb on S and K on S. Net charges are in brackets, with any spin. With its electrons paired, each is taken at its usual charges, or, if it has none, at growing charges of both signs, up to one that is too great for it, and beyond 4 only as far as its ions' full charges lead. Unpaired electrons are tried where one of those states has a level for them. A listed state needn't be the defect's stable one anywhere in the gap, and at a high charge may include carriers that the host traps beside it. The supercell has 48 atoms, and its images lie 12.4 Å apart. There, at one mean-value k-point, away from Γ, VASP relaxed 56 defect structures with PBEsol, and then, with r²SCAN+rVV10, each defect's best at each charge that it held. A relaxation stops, often at its first step in the second functional, once it is predicted to gain under 4 meV more in the first or 8 meV in the second, and that gain is counted. One that runs out of steps may have up to 50 meV left. The size correction (after Kumagai and Oba) uses a static permittivity of 7.3 to 8.0 by axis.", "A limit is the Fermi level at which the first of these native defects costs nothing, and says nothing of whether a dopant dissolves or is shallow.", "The remaining notes are on the crystal's structure and ground state.", "The gap in r²SCAN+rVV10 is typically 20 to 30% too narrow, by our tests."], "caution": "Some of these results are doubtful; see the notes after them.", "values": {"host_band_gap_eV": 3.41, "p_type_limit_above_valence_band_eV": -0.16, "n_type_limit_below_conduction_band_eV": -0.1, "growth_for_these_limits": "the best for each doping", "are_only_lower_bounds": true}, "structure": {"cell": {"a": 8.135, "b": 4.977, "c": 9.38}, "sites": [["Rb", "4c", 0.0209, 0.25, 0.1821], ["K", "4c", 0.1502, 0.25, 0.576], ["S", "4c", 0.2635, 0.25, 0.8923]], "relaxed_in": "r²SCAN+rVV10", "starting_structure": "a calculated one from the Materials Project"}, "ground_state": {"method": "r²SCAN+rVV10", "program": "our DFT code", "energy_above_hull_meV_per_atom": 0, "magnetic_order": "none"}, "notes_on_the_results": {"notes": ["Aligned by the mean electrostatic potential, HSE06's valence-band top lies 0.42 eV below r²SCAN+rVV10's, and its conduction-band bottom 0.11 eV above r²SCAN+rVV10's, whose gap is 2.88 eV with the supercell's settings. The chemical potentials are bounded by the crystal's competing phases, calculated in our DFT code with r²SCAN+rVV10 at 0 K. Any lower form of its own formula is ignored.", "p-type limit: −0.16 eV, counted from the valence-band top into the gap, and so inside the band. Only with the Fermi level there would the S vacancy (2+) cost nothing. In a gap this wide, the error in that edge leaves it open whether p-type doping is hindered. This is in the growth that favours p-type doping most, with chemical potentials, counted from the elements at 0 K, of −1.59 eV for Rb, −1.58 eV for K and −0.64 eV for S, in equilibrium with solid K₂S from the Materials Project and solid RbKS₂ from OQMD. The limit depends on how stable solid RbKS₂ really is, for which only a predicted structure was used.", "In that growth, with the Fermi level at the valence-band top, the formation energies, in the order in which the donors would pin it, are 0.32 eV for the S vacancy (2+), 0.52 eV for S on K (2+, spin 1/2), 0.27 eV for interstitial K (+), 0.96 eV for S on K (3+), 0.79 eV for S on Rb (2+, spin 1/2), 1.37 eV for K on S (3+), 1.41 eV for S on Rb (3+), 1.46 eV for Rb on S (3+), 0.61 eV for S on K (+), 0.66 eV for interstitial Rb (+), 0.74 eV for S on Rb (+), 2.03 eV for K on S (2+, spin 1/2), 2.26 eV for Rb on S (2+, spin 1/2), 1.44 eV for the S vacancy (+, spin 1/2), 4.22 eV for K on S (+) and 4.51 eV for Rb on S (+). Where a defect costs more at a greater charge, by these energies it never takes that charge with the Fermi level in the gap. Around the S vacancy (2+), its 4 nearest K (at first 3.11 to 3.16 Å away) move by 0.1 to 0.5 Å outwards, and its 5 nearest Rb (at first 3.36 to 3.63 Å away) move about 0.3 Å outwards.", "n-type limit: −0.10 eV, counted from the conduction-band bottom into the gap, and so inside the band. Only with the Fermi level there would the Rb vacancy (−) cost nothing. In a gap this wide, the error in that edge leaves it open whether n-type doping is hindered. This is in the growth that favours n-type doping most, with chemical potentials, counted from the elements at 0 K, of 0.00 eV for Rb, 0.00 eV for K and −3.81 eV for S, in equilibrium with elemental K and elemental Rb.", "In that growth, with the Fermi level at the conduction-band bottom, the formation energies, in the order in which the acceptors would pin it, are 0.10 eV for the Rb vacancy (−), 0.14 eV for the K vacancy (−), 2.70 eV for S on K (3−), 2.92 eV for S on Rb (2−, spin 1/2), 3.50 eV for S on K (2−, spin 1/2), 3.53 eV for S on Rb (−) and 3.74 eV for S on K (−). For interstitial S (2−) and S on Rb (3−) there is only a rough estimate from PBEsol, by which each would pin the Fermi level later. Around the Rb vacancy (−), its 5 nearest S (at first 3.36 to 3.63 Å away) move about 0.2 Å outwards, and its 6 nearest K (at first 3.64 to 3.87 Å away) move by up to 0.3 Å inwards.", "HSE06 often falls short in a gap this wide. DD-RSH-CAM, a hybrid whose exact exchange follows the crystal's screening in r²SCAN, puts the band edges 4.7 eV apart, by our DFT code and without spin–orbit coupling. With its edges in place of HSE06's, the same defects would give a p-type limit of 0.68 eV and an n-type limit of 0.38 eV. In our tests on four oxides and nitrides, published n-type limits lay within about 0.2 eV of DD-RSH-CAM's, and three p-type ones between the two hybrids'.", "The S vacancy (3+), S on Rb (4+), S on K (4+), Rb on S (4+) and K on S (4+) are left out, since each doesn't hold that charge here, and takes electrons from the valence band or from distant atoms. The S vacancy (2−), the S vacancy (−), Rb on S (−) and K on S (−) are left out, since each doesn't hold that charge here, and gives electrons to the conduction band or to distant atoms. Whether a defect holds a charge was tested only in PBEsol or r²SCAN, so a state that is left out might be held with the Fermi level between r²SCAN's band edge and HSE06's. Both limits lie beyond r²SCAN's own band edges, so such a state could pin the Fermi level sooner.", "A self-trapped hole in the perfect crystal, which isn't counted here, costs nothing with the Fermi level 0.30 eV above the valence-band top, so by this method it pins the Fermi level there first.", "The remaining notes are on the crystal's structure and ground state.", "Learned potentials relaxed some other structures of this formula and put them higher, and DFT didn't calculate them, so one may still be lower."]}, "run_times": {"this_property": ["Our DFT code, r²SCAN single point, 2 runs (12 atoms): 12 s (24 k-points) and 26 s (108 k-points) on 4 vCPUs (AMD EPYC).", "Our DFT code, r²SCAN single point with band energies (12 atoms, 24 k-points, bands at 54 k-points): 8 s on 16 vCPUs (AMD EPYC).", "Our DFT code, r²SCAN single point with band energies (12 atoms, 24 k-points, bands at 4 k-points): 13 s on 4 vCPUs (AMD EPYC).", "Our DFT code, HSE06 single point (12 atoms, 45 k-points): 69 s on 16 vCPUs (AMD EPYC).", "Our DFT code, r²SCAN single point with band energies (12 atoms, 54 k-points, bands at 4 k-points): 10 s on 4 vCPUs (AMD EPYC).", "Our DFT code, r²SCAN DFPT Γ-point phonons, permittivity and Born charges with their ground state (12 atoms, 54 k-points, further k-points of its own for the field's response): 37 s on 16 vCPUs (AMD EPYC).", "pydefect, finite-size charge corrections, 79 runs: 2 to 3 s each on 4 vCPUs (AMD EPYC), summing to 3.0 min.", "Our DFT code, r²SCAN DFPT permittivity and Born charges with their ground state (12 atoms, 54 k-points, further k-points of its own for the field's response): 13 s on 16 vCPUs (AMD EPYC).", "Our DFT code, RPA@r²SCAN dielectric matrix at one q-point with its ground state (12 atoms, 2 k-points, 1,584 empty bands, 150 eV screening cutoff): 61 s on 16 vCPUs (Intel Xeon).", "Our DFT code, DD-RSH-CAM single point (12 atoms, 45 k-points): 78 s on 16 vCPUs (AMD EPYC).", "Its runs, timed or not, include those on the perfect crystal, and any on an element, but not those behind its hull of competing phases."]}}